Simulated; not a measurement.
{"material": "amorphous Hf₅₁Zr₂₉Lu₁₂Ti₈ oxide", "nominal_atomic_percent": {"Hf": 17.35, "Lu": 4.08, "O": 65.99, "Ti": 2.72, "Zr": 9.86}, "how_its_cells_were_made": "The learned potential PET-MAD-S 1.6 cooled 6 melts of about 101 atoms (starting temperature 4300 to 4500 K) at 96 to 290 K/ps, with its pressure corrected to DFT's, to 45% of their starting temperature, and then to 300 K in a few ps. VASP, in r²SCAN+rVV10 without spin, then relaxed each glass's atoms and volume at 0 K. Springs kept the hot anions from pairing. So fast a quench leaves more disorder than a real glass has, and the composition may really crystallise or unmix.", "cell": "Number 1 of 6. One cell's values scatter about the glass's.", "atoms_in_the_cell": {"Hf": 17, "Lu": 4, "O": 66, "Ti": 3, "Zr": 10}, "structure": {"method": "A learned potential's quench, last relaxed in r²SCAN+rVV10 by our DFT code.", "cubic_cell_side_angstrom": 10.669, "positions_angstrom": {"Hf": [[1.47, 3.85, 0.97], [0.54, 5.5, 8.26], [6.98, 3.26, 2.97], [6.11, 6.6, 1.05], [6.31, 10.09, 6.44], [4.7, 7.63, 8.85], [9.43, 5.94, 2.23], [0.43, 8.8, 3.09], [4.22, 2.19, 1.08], [8.92, 0.34, 8.58], [5.91, 4.55, 6.07], [4.34, 0.95, 4.21], [0.41, 5.99, 4.92], [3.91, 4.53, 8.78], [9.21, 3.32, 5.69], [3.67, 5.32, 3.08], [7.47, 10.03, 3.11]], "Lu": [[9.72, 8.1, 10.29], [10.01, 1.21, 2.56], [4.41, 9.04, 2.18], [4.44, 1.24, 8.28]], "O": [[8.18, 4.27, 1.7], [5.46, 8.39, 0.17], [4.65, 0.62, 6.27], [10.6, 0.97, 9.26], [6.88, 5.87, 4.83], [9.82, 7.23, 3.86], [2.25, 1.95, 0.17], [4.56, 0.59, 10.38], [7.59, 8.77, 4.88], [6.66, 0.87, 8.37], [2.02, 4.88, 4.41], [6.31, 0.27, 4.51], [1.06, 7.13, 9.41], [5.62, 4.91, 2.28], [1.99, 5.65, 1.87], [9.34, 9.8, 2.39], [10.06, 1.86, 4.61], [9.7, 4.7, 3.98], [4.71, 3.29, 10.14], [7.48, 4.24, 9.52], [7.92, 1.49, 2.7], [5.15, 5.77, 7.59], [2.36, 5.14, 7.34], [8.7, 2.11, 7.27], [8.24, 9.68, 9.98], [6.44, 6.56, 9.67], [2.25, 8.85, 1.79], [2.43, 0.3, 8.8], [8.28, 10.19, 6.83], [5.31, 2.22, 2.82], [0.95, 2.01, 6.77], [6.28, 8.04, 2.83], [7.84, 4.51, 7.08], [4.1, 6.92, 1.77], [4.32, 6.76, 4.46], [4.31, 3.91, 5.09], [1.95, 4.3, 9.74], [10.55, 2.56, 1.1], [2.59, 1.77, 4.78], [10.35, 9.57, 4.99], [1.04, 0.11, 3.23], [3.1, 7.84, 7.54], [5.48, 9.45, 8.4], [3.11, 2.82, 7.81], [9.31, 6.24, 9.11], [1.66, 7.62, 4.36], [3.84, 9.67, 4.18], [5.63, 3.16, 7.6], [3.08, 3.47, 2.15], [3.73, 6.19, 9.95], [8.2, 1.89, 9.93], [3.57, 0.47, 2.05], [10.37, 3.73, 8.93], [0.04, 6.94, 6.69], [10.18, 9.17, 8.09], [8.09, 6.98, 1.19], [10.45, 5.05, 0.74], [1.92, 9.76, 6.38], [0.15, 4.42, 6.32], [3.14, 8.75, 9.96], [7.26, 3.27, 4.91], [0.74, 9.51, 10.44], [7.73, 7.35, 7.21], [6.23, 10.34, 1.62], [5.3, 8.39, 6.05], [0.09, 7.48, 1.46]], "Ti": [[7.68, 5.97, 8.39], [7.32, 2.81, 8.34], [6.18, 7.45, 4.63]], "Zr": [[2.33, 3.53, 5.93], [9.1, 3.62, 10.6], [2.38, 10.51, 0.29], [0.94, 0.55, 5.28], [1.27, 2.24, 8.81], [6.29, 10.16, 10.24], [2.17, 7.21, 0.54], [1.61, 9.09, 8.36], [9.25, 8.45, 6.29], [3.22, 8.28, 5.54]]}}, "density": {"method": "The volume that VASP's r²SCAN+rVV10 gave after the learned potential's quench.", "known_error": "It was 4% from the measured density (root mean square) in 45 oxide glasses and dense films.", "g_per_cm3": 7.99}, "thermal_conductivity": {"method": "Calculated by the harmonic theory of Allen and Feldman, in r²SCAN+rVV10 without spin, by our plane-wave PAW DFT code. That relaxed the cell's atoms again at its volume, to 0.003 eV/Å, and found its force constants by perturbation theory, at 500 eV and Γ. They were interpolated to 4×4×4 wavevectors, with the long-ranged forces of the Born charges. A mode's diffusivity sums its couplings to the others by the heat flux, and we gave that sum's delta function a Gaussian's standard deviation of 1.2 meV, which is four spacings of the lower half of the modes. The modes have Bose–Einstein statistics, and the structure is frozen at every temperature. Anharmonicity, the long free paths of sound waves, any electrons' heat and a film's interfaces are left out.", "known_error": "It usually reads low, and it failed its check on films. For about 55 bulk oxide glasses at room temperature, it gave a median 0.8 of the measured value, and 0.65 to 1.1 for eight in ten. About a quarter of those were measured as diffusivities, which we multiplied by our own heat capacities. For 19 oxide and nitride films the median was 0.8 too, but that range was 0.5 to 1.6, and it predicted the changes between one laboratory's films no better than assuming none. In–Zn and In–Ga–Zn oxides read 0.45 to 0.75, and no oxide of Hf or Zr could be checked. Other temperatures are nearly unchecked, and the cold values can be much lower still, as Si₃N₄'s was at 100 K.", "at_300_k_w_per_m_k": 0.888, "along_x_y_and_z_at_300_k_w_per_m_k": [0.864, 0.948, 0.853], "by_temperature_w_per_m_k": {"100 K": 0.419, "150 K": 0.59, "200 K": 0.722, "250 K": 0.819, "300 K": 0.888, "400 K": 0.975, "500 K": 1.02, "600 K": 1.05}}, "dielectric_response": {"method": "Perturbation theory in r²SCAN+rVV10 by our DFT code, on a shifted 2×2×2 mesh, with the ions' part from the harmonic modes at Γ. One soft mode can dominate that part in a cell.", "known_error": "These weren't themselves checked against measurements. In 356 oxide cells both constants were a median 2% above those of a method in VASP, whose static constant erred by about 25% against measured oxides. That one was 1.6 to 1.8 times too high for five of nine films with much La or Zr, and only 0.4 to 0.6 of the four highest measured constants, those of Nb₂O₅, SrTa₂O₆, LaLuO₃ and a bismuth borate.", "electronic_dielectric_constant": 4.6, "static_dielectric_constant": 21.4, "mean_born_charges_e": {"Hf": 5.08, "Lu": 3.78, "O": -2.53, "Ti": 4.45, "Zr": 5.2}}, "notes_on_the_results": {"remarks": ["2 of the 6 melts showed Bragg peaks at first, and ended amorphous only when cooled again, faster."]}, "run_times": ["r²SCAN+rVV10 relaxation, perturbation theory with a field and Allen–Feldman sums in our DFT code (100 atoms): 679 s on 16 vCPUs (AMD EPYC)."]}